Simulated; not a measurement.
{"formula": "Na3NpHf2N6", "space_group": "C2/m", "property": "band gap", "method": {"name": "HSE06, without phonons or spin–orbit coupling, but for the values that name the coupling", "program": "dft", "known_error": "In our three tests on gaps that end in an empty f level, HSE06 without spin–orbit coupling lay 0 to 1.1 eV above the measured optical gap."}, "notes": ["The change that spin–orbit coupling makes to the gap is from HSE06 made self-consistent with it.", "Coordinates of k are in the reciprocal axes of the conventional cell."], "values": {"band_gap_eV": 1.97, "gap_type": "indirect", "valence_top_at": "zone-boundary point k = (0, 1, 0)", "conduction_bottom_at": "zone-boundary point k = (0, 1, 0.5)", "least_direct_gap_eV": 2.07, "least_direct_gap_at": "zone-boundary point k = (0.5, 0.5, −0.5)", "band_gap_with_spin_orbit_eV": 1.88, "least_direct_gap_with_spin_orbit_eV": 1.96}, "structure": {"cell": {"a": 5.681, "b": 9.85, "c": 5.951, "beta": 108.57}, "sites": [["Na", "2a", 0, 0, 0], ["Na", "4g", 0, 0.3322, 0], ["Np", "2d", 0, 0.5, 0.5], ["Hf", "4h", 0, 0.1668, 0.5], ["N", "4i", 0.2417, 0, 0.6895], ["N", "8j", 0.2247, 0.3388, 0.6909]], "relaxed_in": "r²SCAN", "starting_structure": "a calculated one from the Alexandria database"}, "ground_state": {"method": "r²SCAN", "program": "dft", "energy_above_hull_meV_per_atom": 29, "band_gap_eV": 0.71, "band_gap_with_spin_orbit_eV": 0.55, "magnetic_order": "none"}, "run_times": {"this_property": ["HSE06 single point with band energies, 2 runs (12 atoms): 44 s (3×3×3 k-mesh, bands at 3 k-points) and 1.9 min (100 k-points, bands at 6 k-points) on 16 vCPUs (AMD EPYC).", "HSE06+SOC single point with band energies (12 atoms, 3×3×3 k-mesh, bands at 3 k-points): 3.5 min on 16 vCPUs (AMD EPYC).", "Together these used 98 vCPU-minutes."]}}